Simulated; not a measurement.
{"formula": "CrFe7", "space_group": "Fm-3m", "property": "orbital make-up of the electronic states", "method": {"name": "r²SCAN, with Löwdin's projections of the states", "program": "our DFT code", "known_error": "In our tests on 61 crystals, our DFT code and VASP agreed within 0.05 eV on a centre and 1 point on a share nine times in ten, but another choice of orbitals often changes a share by 10 to 60% of itself, and typically moves a centre by 0.1 eV, or by 0.3 for an early metal's d and 0.7 for a metal's p."}, "notes": ["Our DFT code projects the states on free atoms' orbitals, made orthogonal by Löwdin's method, and our own script averages over energy, so counts and shares are approximate.", "A shell's centre is the mean energy of the middle 80% of its filled states, over all its element's atoms, and its marks are the means around their 10% and 90% points. Its count includes its share of the bonds, so a formally empty shell has one too.", "Energies are from the Fermi level, and states are counted down to −12 eV, or −17 for Cr 3d. A shell may have gaps between its marks, so its centre is a mean and needn't be a level. Weight in a distant band can pull a mark far out, and the centre too.", "Densities of states are of both spins, and are converged to about 5%, except beside narrow peaks and in dips. Those at the Fermi level are averaged over about 0.1 eV, so beside a steep edge they take in its tail.", "The rest of the states lies in shells that aren't named, such as most elements' outer s, or in no orbital, as between the atoms. Most metals' empty p shells aren't projected on, so their neighbours' counts and shares take in part of that weight.", "The remaining notes are on the crystal's structure and ground state.", "r²SCAN puts the magnetic metals Cr, Fe and Co too low in energy beside many of their compounds, so one that has been made can seem unstable, most of all where that element is among its competing phases.", "r²SCAN can give a metal moments that are too large, or that the real one lacks, and can choose the wrong order."], "caution": "The crystal's structure or ground state is in some doubt; see the notes after the results.", "structure": {"cell": {"a": 7.3}, "sites": [["Cr", "4a", 0, 0, 0], ["Fe", "4b", 0.5, 0.5, 0.5], ["Fe", "24d", 0, 0.25, 0.25]], "relaxed_in": "r²SCAN", "starting_structure": "a calculated one from the Alexandria database"}, "values": {"filled_shells": {"Cr 3d": {"electrons_per_atom": 5.0, "centre_eV": -2.89, "lower_mark_eV": -4.5, "upper_mark_eV": -0.7}, "Fe 3d": {"electrons_per_atom": 6.7, "centre_eV": -2.76, "lower_mark_eV": -4.7, "upper_mark_eV": -0.8}}, "states_at_the_fermi_level_per_eV_per_atom": 0.78, "mean_states_per_eV_per_atom_in_ranges_from_the_fermi_level": {"−1.5 to 0 eV": 1.03, "−0.3 to 0 eV": 0.85, "0 to 0.3 eV": 0.99, "0 to 1.5 eV": 0.89}, "shares_at_the_fermi_level_percent": {"Fe 3d": 81, "Cr 3d": 9, "the rest": 10}, "states_at_the_fermi_level_per_eV_per_atom_of_its_element": {"Cr 3d": 0.54, "Fe 3d": 0.72}}, "ground_state": {"method": "r²SCAN", "program": "our DFT code", "energy_above_hull_meV_per_atom": 160, "magnetic_order": "ferrimagnetic"}, "notes_on_the_results": {"notes": ["Within 1.5 eV of the Fermi level the density of states, per eV and atom and averaged over about 0.1 eV, is highest (1.72) at the upper end of that range. Within 1.5 eV of the Fermi level it is lowest (0.62) at +0.95 eV.", "The remaining notes are on the crystal's structure and ground state.", "Another structure of this formula, one from Alexandria in space group I4/mmm, lies 129 meV per atom below the crystal."]}, "run_times": {"this_property": ["Our DFT code, r²SCAN single point with density of states (8 atoms, 9×9×9 k-mesh, 16×16×16 k-mesh for the density of states, spin-polarised): 22 s on 16 vCPUs (Intel Xeon)."]}}